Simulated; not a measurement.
{"formula": "C11H14N2O3", "space_group": "P1", "property": "Bader charges", "method": {"name": "r²SCAN+rVV10, with Bader's analysis of the density", "program": "our DFT code", "known_error": "In our tests on over 100 crystals, our DFT code's and VASP's mean charges of an element differed by 0.01 e in the median, and by about 0.3 e at most, in perchlorates, where our DFT code's match a calculation with all the electrons."}, "notes": ["Sites are numbered by element in the order of the structure's list, and are given only where an element's atoms differ by 0.05 e or more.", "A Bader charge is not an oxidation state: in a salt it's usually smaller, and in an alloy it also counts how the atoms share the space.", "Our own script averages the atoms' charges, and gives any maximum of the density on a bond between two like atoms of a non-metal or metalloid to those atoms.", "The remaining notes are on the crystal's structure and ground state.", "In a crystal of molecules, the gap in r²SCAN+rVV10 was typically 35 to 45% narrower than by G₀W₀ in our tests."], "values": {"mean_charges_e": {"C": 0.36, "H": 0.09, "O": -1.19, "N": -0.85}, "charges_of_unlike_sites_e": {"C1": -0.05, "C2": 0.45, "C3": 0.52, "C4": -0.01, "C5": 0.64, "C6": 0.53, "C7": -0.03, "C8": 0.64, "C9": 1.52, "C10": -0.04, "C11": 0.46, "C12": -0.01, "C13": -0.03, "C14": -0.04, "C15": 0.45, "C16": 0.55, "C17": -0.03, "C18": 0.55, "C19": -0.05, "C20": 0.4, "C21": -0.01, "C22": 1.5, "H1": 0.05, "H2": 0.05, "H3": 0.09, "H4": 0.49, "H5": 0.51, "H6": 0.08, "H7": 0.11, "H8": 0.05, "H9": 0.04, "H10": 0.04, "H11": 0.09, "H12": 0.05, "H13": 0.05, "H14": 0.04, "H15": 0.04, "H16": 0.11, "H17": 0.07, "H18": 0.04, "H19": 0.06, "H20": 0.04, "H21": 0.09, "H22": 0.06, "H23": 0.08, "H24": 0.03, "H25": 0.03, "H26": 0.09, "H27": 0.1, "H28": 0.04, "O1": -1.25, "O2": -1.17, "O3": -1.16, "O4": -1.25, "O5": -1.16, "O6": -1.15, "N1": -0.9, "N2": -0.8, "N3": -0.8, "N4": -0.9}, "mean_basin_volumes_Å3": {"C": 9.5, "H": 6.1, "O": 14.7, "N": 13.2}}, "structure": {"cell": {"a": 8.23, "b": 8.1, "c": 8.413, "alpha": 97.83, "beta": 95.59, "gamma": 95.5}, "sites": [["C", "1a", 0, 0, 0], ["C", "1a", 0.025, 0.1069, 0.5027], ["C", "1a", 0.0729, 0.7922, 0.1635], ["C", "1a", 0.1428, 0.1042, 0.0647], ["C", "1a", 0.1725, 0.2615, 0.0026], ["C", "1a", 0.217, 0.8975, 0.2321], ["C", "1a", 0.2515, 0.0522, 0.1833], ["C", "1a", 0.3671, 0.4772, 0.4844], ["C", "1a", 0.435, 0.6307, 0.0237], ["C", "1a", 0.4343, 0.7671, 0.9183], ["C", "1a", 0.4658, 0.9229, 0.4063], ["C", "1a", 0.5104, 0.392, 0.5201], ["C", "1a", 0.5466, 0.3413, 0.6721], ["C", "1a", 0.6134, 0.3587, 0.4004], ["C", "1a", 0.6206, 0.2242, 0.965], ["C", "1a", 0.6832, 0.2593, 0.7024], ["C", "1a", 0.7511, 0.2751, 0.4307], ["C", "1a", 0.7877, 0.2254, 0.5804], ["C", "1a", 0.8813, 0.7023, 0.5902], ["C", "1a", 0.9164, 0.5259, 0.1421], ["C", "1a", 0.9641, 0.8452, 0.05], ["C", "1a", 1.0176, 0.6066, 0.6472], ["H", "1a", 0.0832, 0.2217, 0.4683], ["H", "1a", 0.1187, 0.04, 0.5583], ["H", "1a", 0.0846, 0.282, 0.9029], ["H", "1a", 0.1243, 0.6243, 0.4358], ["H", "1a", 0.2172, 0.5194, 0.891], ["H", "1a", 0.3616, 0.1337, 0.234], ["H", "1a", 0.3496, 0.5166, 0.3651], ["H", "1a", 0.3105, 0.7885, 0.8726], ["H", "1a", 0.4986, 0.8819, 0.9874], ["H", "1a", 0.4512, 0.0468, 0.4694], ["H", "1a", 0.4648, 0.3669, 0.7635], ["H", "1a", 0.5223, 0.8482, 0.4901], ["H", "1a", 0.5428, 0.9348, 0.3089], ["H", "1a", 0.4975, 0.1616, 0.9218], ["H", "1a", 0.5005, 0.7302, 0.8147], ["H", "1a", 0.5851, 0.4004, 0.2847], ["H", "1a", 0.612, 0.3566, 1.0061], ["H", "1a", 0.6739, 0.1658, 0.0641], ["H", "1a", 0.7651, 0.6377, 0.6123], ["H", "1a", 0.8297, 0.2476, 0.337], ["H", "1a", 0.8012, 0.5706, 0.1738], ["H", "1a", 0.897, 0.827, 0.6621], ["H", "1a", 0.8535, 0.7652, -0.0016], ["H", "1a", 0.8775, 0.7156, 0.4627], ["H", "1a", 0.9345, 0.4095, 0.1887], ["H", "1a", 0.9172, 0.5068, 0.0113], ["H", "1a", 0.9171, 0.0411, 0.9091], ["H", "1a", 0.9595, 0.0272, 0.3959], ["O", "1a", 0.0239, 0.5559, 0.7789], ["O", "1a", 0.0538, 0.642, 0.217], ["O", "1a", 0.3104, 0.8324, 0.3447], ["O", "1a", 0.5457, 0.6283, 0.1322], ["O", "1a", 0.7278, 0.2032, 0.8426], ["O", "1a", 0.9173, 0.1441, 0.6223], ["N", "1a", 0.1346, 0.5834, 0.5457], ["N", "1a", 0.2657, 0.5027, 0.5902], ["N", "1a", 0.2956, 0.3712, 0.0592], ["N", "1a", 0.3066, 0.5092, 0.983]], "relaxed_in": "r²SCAN+rVV10", "starting_structure": "a measured one from the Crystallography Open Database"}, "ground_state": {"method": "r²SCAN+rVV10", "program": "our DFT code", "energy_above_hull_meV_per_atom": 236, "magnetic_order": "none"}, "notes_on_the_results": {"notes": ["The basins leave out 5% of the cell, where the density is under 0.001 electrons per bohr³.", "The remaining notes are on the crystal's structure and ground state.", "Its volume ends 8% smaller than in the measured structure from which it began. The calculation leaves out thermal and zero-point expansion."]}, "run_times": {"this_property": ["Our DFT code, r²SCAN+rVV10 single point with Bader charges (60 atoms, 90 k-points): 98 s on 16 vCPUs (Intel Xeon)."]}}